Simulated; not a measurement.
{"formula": "Tm5Co4Ge10", "space_group": "P4/mbm", "property": "Bader charges", "method": {"name": "r²SCAN, with Bader's analysis of the density", "program": "our DFT code", "known_error": "In our tests on ten compounds of lanthanides with 4f in the core, our DFT code's charge on the lanthanide was 0.03 to 0.08 e higher than VASP's, and no other element's differed by more."}, "notes": ["Sites are numbered by element in the order of the structure's list, and are given only where an element's atoms differ by 0.05 e or more.", "A Bader charge is not an oxidation state: in a salt it's usually smaller, and in an alloy it also counts how the atoms share the space.", "Our own script averages the atoms' charges, and gives any maximum of the density on a bond between two like atoms of a non-metal or metalloid to those atoms.", "Electrons between the atoms, as in an electride, count as an atom's unless the density has a maximum there.", "The remaining notes are on the crystal's structure and ground state.", "Tm is calculated as trivalent, with its 4f electrons held in the core, so their moment and levels are left out. Its PAW file is pslibrary's, regenerated with an added f projector that was set by agreement with VASP."], "values": {"mean_charges_e": {"Tm": 1.6, "Co": -0.53, "Ge": -0.59}, "charges_of_unlike_sites_e": {"Tm1": 1.6, "Tm2": 1.64, "Tm3": 1.55, "Ge1": -1.03, "Ge2": -0.56, "Ge3": -0.39}, "mean_basin_volumes_Å3": {"Tm": 15.1, "Co": 14.0, "Ge": 19.5}}, "structure": {"cell": {"a": 12.581, "c": 4.121}, "sites": [["Tm", "2a", 0, 0, 0], ["Tm", "4h", 0.1103, 0.6103, 0.5], ["Tm", "4h", 0.3231, 0.8231, 0.5], ["Co", "8i", 0.0256, 0.2445, 0], ["Ge", "4g", 0.4304, 0.9304, 0], ["Ge", "8i", 0.1549, 0.8001, 0], ["Ge", "8j", 0.0047, 0.1656, 0.5]], "relaxed_in": "r²SCAN", "starting_structure": "a calculated one from the Materials Project"}, "ground_state": {"method": "r²SCAN", "program": "our DFT code", "energy_above_hull_meV_per_atom": 0, "magnetic_order_without_4f_moments": "none"}, "run_times": {"this_property": ["Our DFT code, r²SCAN single point with Bader charges (38 atoms, 144 k-points): 2.6 min on 16 vCPUs (Intel Xeon)."]}}